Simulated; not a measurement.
{"material": "amorphous SiO₂/largely crystalline HfO₂ with an oxide layer of Ga, at 3.6×10¹⁴ cations/cm²", "family": "thinner and thicker dipole layers between amorphous silica and largely crystalline hafnia", "design": {"dopant": "Ga", "codopant": null, "share": 50, "cations": 4}, "added_cations_1e14_per_cm2": {"Ga": 3.63}, "method": "Learned potentials made this structure. NEP89 quenched the two films, and PET-MAD relaxed them, and then, with every mass set to 25 u, melted the middle of the stack at 5000 K, held it at 3200 K for 4.5 ps, cooled it to 1400 K in 9 ps and then to 100 K, and relaxed it. r²SCAN at 500 eV (PAW, Γ point, dipole correction) then relaxed it for up to 12 steps, towards 0.12 eV/Å. Atoms tagged 0 stayed where the potentials put them, and those tagged 2 moved as one body. The undoped stacks' and crystalline oxides' values were calculated beforehand in the DFT code, with the same PAW files. A threshold shift is the vacuum step of a blank, which is the same stack with a layer of HfO₂, less this stack's. The blank's layer has as many cations as this one. What HSE06 adds to the blank is taken from a blank with eight. No cell was tested for whether bonds still join the silica to the hafnia.", "check_against_measurements": "At this dose the method failed its check. With La, Al and Y, mean shifts from the blank were 0.165 V off, where predicting no shift gives 0.166, though the three came out in the measured order. From the stack with no layer, which wasn't the check's zero, they were 0.05 V off. The measured values were interpolated or scaled from other doses, and the other elements and quantities are unchecked at this one. No measured shift was compared for Ga.", "limits": "There is no silicon channel, gate metal or fixed charge, and the layer was put at the interface by hand. The potentials have no explicit long-range electrostatics. PET-MAD's energies favour large dipoles more than r²SCAN's do, so it probably exaggerates differences between layers. The slab's free faces can set its gap. The melt's height is fixed by an assumed volume for each oxide, which the added thickness mostly repeats.", "note": "This is one small glass. Its step scatters from glass to glass by 0.6 to 1.2 V, depending on the layer, so only the mean of many is a prediction. A state's shares are as the DFT code divides it among the atoms, and another division would give other shares.", "zero_of_the_shifts": "The blank only adds HfO₂ to HfO₂, which should shift nothing, yet its vacuum step lies 0.21 ± 0.05 V from that of the stack with no layer, for an unknown cause. So the zero of these shifts is unsure by about that much, and those from the blank were mostly more negative than the measured ones.", "threshold_shift_of_all_cells_V": {"mean": 0.1, "standard_error": 0.074, "cells": 126, "mean_from_the_stack_with_no_layer": 0.311}, "r2SCAN": {"vacuum_step_hafnia_less_silica_eV": -1.361, "slab_gap_eV": 4.507, "highest_filled_state_shares": {"O": 0.95, "Si": 0.0, "Hf": 0.05, "Ga": 0.0}, "lowest_empty_state_shares": {"O": 0.42, "Si": 0.01, "Hf": 0.54, "Ga": 0.03}, "threshold_shift_V": 0.172, "largest_force_left_eV_per_angstrom": 0.084, "dopants": {"Ga": {"effective_coordination_number": 4.33, "oxygen_bond_angstrom": 1.894, "share_of_its_oxygens_on_Si": 0.41, "share_of_its_oxygens_on_Hf": 0.65}}, "Si_O_Si_bridges": 42, "oxygens_on_one_Si": 12, "O_O_bonds": 0}, "structure_from_the_learned_potentials": {"cell_angstrom": [10.5, 10.5, 28.0], "elements": "O O Si O O O O O O O Si O O O Si Si O O Si Si O O Si Si O O Si O Si Si O Si Si Si Si Si O Si Si O Si O Si O O O O O Si O O O O O O Si O O O O O O O Si O O Si O O O O O O Hf Hf Hf O O O Hf O O O O O Hf O O O Hf Hf Hf O O O Hf O O O O O Hf O O O O O O O Hf O O O O Hf O Hf O O Hf Hf O O O Hf O O O O O Hf O Hf Hf Hf Hf O Hf O O O Hf O Hf O Ga Ga O O O Ga O O Ga", "tags": "1010001011010010111101101000001110001111111110101111000010000010000101112211222121112211111212222121121221212212111112122111222222211112111222211111111111", "positions_angstrom": [[8.261, 8.588, 10.295], [10.096, 2.97, 6.323], [1.607, 9.857, 11.463], [10.276, 7.886, 8.446], [8.275, 9.634, 7.802], [0.673, 5.413, 7.564], [8.306, 4.559, 10.715], [6.567, 9.819, 5.658], [1.303, 6.228, 9.973], [1.176, 0.781, 12.063], [7.968, 6.648, 6.672], [4.556, 2.565, 13.42], [10.433, 0.871, 7.867], [6.603, 4.826, 8.664], [8.662, 7.112, 17.631], [10.237, 1.318, 6.312], [1.731, 6.056, 12.578], [9.484, 1.741, 13.013], [8.126, 1.6, 12.136], [2.383, 5.719, 11.094], [8.426, 7.992, 5.816], [4.884, 2.913, 16.697], [5.781, 3.53, 12.821], [3.906, 7.888, 8.222], [3.662, 6.799, 11.183], [9.047, 0.356, 5.688], [1.273, 0.52, 8.698], [5.052, 3.951, 6.842], [8.095, 9.594, 6.19], [8.754, 8.41, 8.754], [5.751, 4.099, 11.263], [4.19, 8.331, 11.104], [3.209, 2.586, 10.087], [2.573, 0.771, 6.158], [4.541, 2.48, 7.293], [5.128, 10.182, 6.323], [1.006, 8.582, 12.22], [0.425, 2.185, 12.432], [7.176, 7.875, 11.306], [5.713, 8.646, 11.575], [6.784, 4.95, 10.299], [3.259, 9.569, 11.758], [1.545, 7.507, 13.387], [2.869, 4.172, 10.66], [0.312, 7.48, 14.432], [2.347, 10.496, 7.594], [2.079, 2.546, 16.628], [4.578, 6.407, 8.073], [9.293, 3.362, 10.268], [0.124, 3.216, 11.193], [6.655, 6.493, 10.711], [8.452, 1.985, 10.582], [7.896, 7.128, 8.241], [5.435, 1.147, 7.005], [3.135, 2.264, 6.497], [9.962, 4.317, 7.285], [7.555, 0.112, 12.23], [4.354, 2.448, 8.899], [2.32, 7.533, 7.983], [6.473, 6.124, 6.314], [8.878, 5.3, 6.562], [1.109, 0.936, 5.477], [4.123, 8.709, 9.561], [0.96, 6.769, 8.458], [9.624, 3.639, 8.732], [4.681, 8.892, 7.208], [5.628, 5.337, 7.465], [1.857, 1.911, 9.385], [3.78, 10.468, 5.399], [7.744, 7.89, 12.822], [3.726, 1.594, 11.236], [1.183, 9.908, 9.89], [5.764, 5.718, 20.591], [7.019, 2.216, 22.172], [8.48, 3.752, 17.46], [5.773, 2.29, 18.409], [8.487, 5.72, 20.777], [5.764, 2.217, 20.59], [5.727, 0.467, 22.547], [3.267, 7.39, 17.324], [5.725, 7.473, 22.546], [8.502, 10.088, 15.02], [4.618, 5.764, 16.952], [1.954, 0.587, 18.676], [0.472, 3.969, 22.538], [9.603, 7.469, 21.065], [9.87, 0.505, 18.857], [1.991, 5.803, 16.966], [7.112, 3.898, 18.949], [7.085, 9.517, 13.733], [8.823, 0.48, 17.021], [7.021, 9.215, 22.172], [7.216, 7.168, 18.396], [3.239, 2.219, 20.786], [5.767, 9.214, 20.589], [9.601, 3.968, 21.064], [0.473, 0.468, 22.539], [2.36, 9.051, 16.732], [8.489, 9.218, 20.778], [4.528, 3.985, 18.948], [3.508, 4.353, 15.191], [4.351, 7.471, 21.076], [4.838, 8.783, 16.564], [8.168, 7.467, 22.595], [2.913, 3.969, 22.598], [4.622, 7.433, 18.919], [5.725, 3.971, 22.547], [9.788, 7.588, 18.766], [8.166, 3.969, 22.591], [1.764, 9.217, 22.172], [9.852, 3.894, 18.98], [0.471, 7.468, 22.539], [5.18, 10.054, 13.918], [9.874, 2.302, 16.904], [5.98, 5.571, 18.47], [7.372, 1.98, 17.222], [0.814, 2.192, 18.424], [0.515, 5.713, 20.582], [8.456, 7.747, 16.197], [1.765, 5.716, 22.171], [7.02, 5.719, 22.172], [1.811, 3.996, 18.771], [4.956, 0.462, 18.818], [1.857, 7.526, 18.787], [9.602, 0.469, 21.066], [3.236, 9.221, 20.786], [2.912, 0.469, 22.601], [3.237, 5.72, 20.785], [0.511, 2.216, 20.584], [8.168, 0.467, 22.594], [4.353, 0.469, 21.078], [10.388, 9.668, 16.716], [2.777, 2.588, 14.726], [1.0, 9.42, 18.401], [5.778, 9.167, 18.358], [4.353, 3.971, 21.075], [9.431, 5.66, 17.32], [3.199, 4.125, 17.282], [6.961, 4.885, 16.643], [0.514, 9.214, 20.584], [8.485, 2.218, 20.778], [1.766, 2.218, 22.17], [2.911, 7.469, 22.6], [0.668, 5.728, 18.51], [6.006, 4.707, 13.882], [4.131, 0.735, 12.821], [5.431, 4.514, 15.576], [2.906, 8.012, 14.137], [2.975, 0.572, 14.386], [1.309, 2.943, 13.52], [9.783, 8.616, 15.322], [7.494, 9.865, 17.912], [7.052, 2.537, 12.854], [3.562, 9.448, 15.178]]}, "structure_after_r2SCAN": {"cell_angstrom": [10.5, 10.5, 28.0], "elements": "O O Si O O O O O O O Si O O O Si Si O O Si Si O O Si Si O O Si O Si Si O Si Si Si Si Si O Si Si O Si O Si O O O O O Si O O O O O O Si O O O O O O O Si O O Si O O O O O O Hf Hf Hf O O O Hf O O O O O Hf O O O Hf Hf Hf O O O Hf O O O O O Hf O O O O O O O Hf O O O O Hf O Hf O O Hf Hf O O O Hf O O O O O Hf O Hf Hf Hf Hf O Hf O O O Hf O Hf O Ga Ga O O O Ga O O Ga", "tags": "1010001011010010111101101000001110001111111110101111000010000010000101112211222121112211111212222121121221212212111112122111222222211112111222211111111111", "positions_angstrom": [[8.223, 8.608, 10.278], [10.096, 2.97, 6.323], [1.568, 9.811, 11.43], [10.276, 7.886, 8.446], [8.275, 9.634, 7.802], [0.673, 5.413, 7.564], [8.305, 4.597, 10.705], [6.567, 9.819, 5.658], [1.279, 6.229, 9.971], [1.122, 0.728, 12.022], [7.968, 6.648, 6.672], [4.513, 2.622, 13.323], [10.433, 0.871, 7.867], [6.603, 4.826, 8.664], [8.307, 7.344, 17.296], [10.237, 1.318, 6.312], [1.622, 6.037, 12.568], [9.367, 1.586, 12.892], [7.96, 1.628, 12.086], [2.323, 5.698, 11.108], [8.426, 7.992, 5.816], [4.494, 3.06, 16.372], [5.715, 3.597, 12.711], [3.906, 7.888, 8.222], [3.611, 6.76, 11.214], [9.047, 0.356, 5.688], [1.273, 0.52, 8.698], [5.052, 3.951, 6.842], [8.095, 9.594, 6.19], [8.754, 8.41, 8.754], [5.715, 4.05, 11.126], [4.153, 8.283, 11.124], [3.173, 2.596, 10.05], [2.573, 0.771, 6.158], [4.541, 2.48, 7.293], [5.128, 10.182, 6.323], [0.93, 8.544, 12.164], [0.309, 2.093, 12.376], [7.169, 7.866, 11.296], [5.671, 8.568, 11.654], [6.782, 4.954, 10.276], [3.2, 9.511, 11.737], [1.386, 7.48, 13.365], [2.814, 4.156, 10.666], [0.103, 7.528, 14.349], [2.347, 10.496, 7.594], [1.79, 2.722, 16.407], [4.578, 6.407, 8.073], [9.215, 3.344, 10.24], [0.04, 3.119, 11.138], [6.632, 6.492, 10.707], [8.278, 2.027, 10.53], [7.896, 7.128, 8.241], [5.435, 1.147, 7.005], [3.135, 2.264, 6.497], [9.962, 4.317, 7.285], [7.196, 0.222, 12.159], [4.354, 2.448, 8.899], [2.32, 7.533, 7.983], [6.473, 6.124, 6.314], [8.878, 5.3, 6.562], [1.109, 0.936, 5.477], [4.168, 8.659, 9.58], [0.96, 6.769, 8.458], [9.624, 3.639, 8.732], [4.681, 8.892, 7.208], [5.628, 5.337, 7.465], [1.83, 1.926, 9.35], [3.78, 10.468, 5.399], [7.782, 7.96, 12.784], [3.661, 1.562, 11.168], [1.17, 9.884, 9.856], [5.415, 5.931, 20.272], [6.669, 2.429, 21.853], [8.132, 3.957, 17.142], [5.435, 2.486, 18.081], [8.138, 5.933, 20.458], [5.415, 2.43, 20.271], [5.377, 0.68, 22.228], [2.913, 7.586, 17.011], [5.376, 7.686, 22.228], [8.29, 10.295, 14.757], [4.264, 5.97, 16.657], [1.617, 0.825, 18.443], [0.123, 4.182, 22.22], [9.254, 7.681, 20.746], [9.539, 0.72, 18.541], [1.626, 5.996, 16.652], [6.776, 4.114, 18.642], [6.869, 9.51, 13.632], [8.524, 0.688, 16.71], [6.672, 9.428, 21.853], [6.866, 7.388, 18.064], [2.89, 2.432, 20.467], [5.418, 9.426, 20.27], [9.252, 4.181, 20.745], [0.123, 0.681, 22.22], [2.123, 9.34, 16.545], [8.139, 9.43, 20.459], [4.193, 4.191, 18.626], [3.196, 4.552, 14.884], [4.002, 7.684, 20.758], [4.586, 8.898, 16.321], [7.819, 7.68, 22.276], [2.564, 4.182, 22.28], [4.272, 7.619, 18.62], [5.376, 4.184, 22.228], [9.424, 7.806, 18.442], [7.817, 4.181, 22.272], [1.414, 9.43, 21.853], [9.502, 4.109, 18.656], [0.122, 7.681, 22.22], [4.984, 10.083, 13.84], [9.55, 2.518, 16.586], [5.638, 5.782, 18.169], [7.047, 2.17, 16.938], [0.478, 2.416, 18.124], [0.166, 5.925, 20.264], [8.104, 7.96, 15.839], [1.416, 5.929, 21.852], [6.671, 5.931, 21.853], [1.463, 4.232, 18.492], [4.646, 0.662, 18.497], [1.5, 7.707, 18.474], [9.253, 0.682, 20.747], [2.887, 9.434, 20.467], [2.563, 0.682, 22.282], [2.888, 5.933, 20.466], [0.162, 2.429, 20.265], [7.819, 0.68, 22.275], [4.004, 0.682, 20.759], [10.099, 9.835, 16.448], [2.669, 2.674, 14.601], [0.704, 9.644, 18.129], [5.482, 9.357, 18.083], [4.004, 4.184, 20.756], [9.054, 5.884, 17.005], [2.841, 4.356, 17.014], [6.589, 5.078, 16.348], [0.164, 9.427, 20.265], [8.136, 2.43, 20.459], [1.416, 2.431, 21.852], [2.562, 7.682, 22.281], [0.302, 5.948, 18.189], [5.765, 4.906, 13.623], [4.064, 0.809, 12.753], [5.068, 4.762, 15.273], [2.709, 7.979, 14.208], [2.818, 0.668, 14.22], [1.135, 2.907, 13.46], [9.542, 8.773, 15.048], [7.173, 10.058, 17.562], [7.066, 2.714, 12.872], [3.368, 9.578, 15.005]]}, "run_times": ["melt and quench of 2 cells with the learned potential PET-MAD, 64 runs (154 atoms): 1,950 to 4,652 s each on 4 vCPUs (AMD EPYC, Intel Xeon).", "r²SCAN relaxation, 128 runs (154 atoms): 86 to 663 s each on 16 vCPUs (AMD EPYC, Intel Xeon).", "HSE06 single point, 4 runs (154 atoms): 330 to 685 s each on 16 vCPUs (AMD EPYC, Intel Xeon)."]}